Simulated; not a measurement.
{"formula": "La2ScPd2", "space_group": "P4/mbm", "property": "optical response and colour of a metal", "method": {"name": "r²SCAN", "program": "dft", "known_error": "In our tests on 21 metals, its reflectance near 633 nm missed the measured one by 4 percentage points in the median, but by 19 to 28 in copper, TiN and AuAl₂, and in an earlier test by 38 in VN."}, "notes": ["The spectrum is that of independent particles, without local fields or spin–orbit coupling. The free electrons' damping isn't calculated, but taken as 0.1 eV. The transitions between bands are smeared by 0.1 eV, and their lifetimes, which would smooth peaks and dips, are left out.", "A reflectance is a flat surface's at normal incidence, and the colour is that of its mirror reflection in daylight. They and ε are means over polarisations. The film is free-standing and has that mean ε, and the sunlight is AM1.5G. The sphere is far smaller than the wavelength, and a value for a range is a mean over photon energy. The dip is the lowest clear local minimum from 390 to 750 nm, and its place is only rough.", "r²SCAN misplaces the f levels of La, so the transitions from or to them are unreliable.", "The lowest plasmon is taken as the first energy at which ε₁ rises through zero with an ε₂ under 2, or under 5 if that zero is sharp. The strongest peak of energy loss can lie far higher. Over 8 eV ε₁ often grazes zero, so the plasmon can be many eV wide, and another zero could have counted. Its energy hasn't been tested against measurement."], "values": {"unscreened_plasma_energy_of_free_electrons_eV": 2.75, "least_unscreened_plasma_energy_over_polarisations_eV": 2.47, "polarisation_of_plasmon_and_onset": "along c", "lowest_plasmon_eV": 10.74, "interband_onset_eV": null, "reflectance_percent": {"450 nm": 49, "550 nm": 51, "633 nm": 51, "650 nm": 52}, "permittivity_at_633_nm": {"ε1": -1.6, "ε2": 15}, "dip_in_reflectance": {"wavelength_nm": 400, "reflectance_percent": 44}, "interband_ε2": {"0.5 eV": 73, "0.75 eV": 43, "1 eV": 40, "1.25 eV": 33, "1.5 eV": 23, "2 eV": 15, "3 eV": 10, "5 eV": 5.6}, "plasmonic_quality_−ε1/ε2_at_633_nm": 0.11, "colour_CIELAB": {"L*": 77, "a*": -3, "b*": 2, "C*": 3}, "sunlight_absorbed_by_an_opaque_piece_percent": 42, "daylight_through_a_10_nm_film_percent": 28, "width_of_hyperbolic_range_eV": 0.0, "absorption_of_a_small_sphere_in_water_um2_per_um3": {"400 to 700 nm": 19, "700 to 1350 nm": 5.5}, "mean_interband_ε2_from_800_to_2500_nm": 39}, "structure": {"cell": {"a": 7.818, "c": 4.122}, "sites": [["La", "4g", 0.1738, 0.6738, 0], ["Sc", "2b", 0, 0, 0.5], ["Pd", "4h", 0.3683, 0.8683, 0.5]], "relaxed_in": "r²SCAN", "starting_structure": "a calculated one from the Alexandria database"}, "ground_state": {"method": "r²SCAN", "program": "dft", "energy_above_hull_meV_per_atom": 56, "magnetic_order": "none"}, "notes_on_the_results": {"notes": ["The free electrons' plasma energy is 2.75 eV (2.5 across c and 3.2 along c). The plasmon is given for light polarised along c, where the crystal conducts best. That polarisation's ε₁ first rises through zero at 0.81 eV, but with an ε₂ of 29 that is too damped to count as a plasmon. The lowest zero that is sharp, or has little loss, is the plasmon at 10.74 eV.", "For light polarised along c, the ε₂ of the transitions between bands is already over 1 at 0.3 eV, the lowest energy that is looked at, so no onset is given. A clear window, in which it stays under 1 just above the plasmon, is looked for only where the plasmon lies under 5 eV.", "At 633 nm, depending on the polarisation, it reflects 52% across c and 49% along c, a contrast of 3 points.", "The absorption of a small sphere of it in water has no strong, clear peak between 0.5 and 5 eV, but rises to 95 μm² per μm³ by 5 eV. The sphere's plasmon needs ε₁ near −3.5 and a small ε₂.", "From 2.87 eV to 3.27 eV, ε₁ is negative for one polarisation and positive for another, and that is the widest of several such stretches. But to count as hyperbolic it has to be larger in size than ε₂ in both, and no such range is 0.05 eV wide. Within that stretch it comes nearest at 3.00 eV, where ε is −2.1 + 10i across c and 2.1 + 11i along c."]}, "run_times": {"this_property": ["r²SCAN single point with independent-particle optics (10 atoms, 224 k-points, 112-point k-mesh for the optics, 219 bands, k·p interpolation between the k-points): 2.4 min on 4 vCPUs (AMD EPYC)."]}}